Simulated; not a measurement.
{"formula": "Gd3NCl6", "space_group": "P-1", "property": "altermagnetism and spin splitting", "method": {"name": "r²SCAN", "program": "dft", "known_error": "Its classing of a given order agreed with a second analysis for all 137 antiferromagnets in our tests, so it is as sure as the calculated order and structure."}, "notes": ["These values belong to the calculated collinear order, which may well not be the real one, and another order would have others.", "The remaining notes are on the crystal's structure and ground state.", "The gap of a halide in r²SCAN is typically 25 to 35% too narrow, by our tests.", "r²SCAN can choose the wrong magnetic order, or give one to a crystal that really has none."], "caution": "The crystal's structure or ground state is in some doubt; see the notes after the results.", "structure": {"cell": {"a": 7.13, "b": 8.183, "c": 9.791, "alpha": 75.6, "beta": 70.98, "gamma": 65.33}, "sites": [["Gd", "2i", 0.2597, 0.0829, 0.1254], ["Gd", "2i", 0.2822, 0.0676, 0.7232], ["Gd", "2i", 0.4108, 0.4114, 0.8152], ["N", "2i", 0.408, 0.1308, 0.8789], ["Cl", "1a", 0, 0, 0], ["Cl", "1c", 0, 0.5, 0], ["Cl", "2i", 0.1653, 0.7618, 0.2886], ["Cl", "2i", 0.1764, 0.7795, 0.7042], ["Cl", "2i", 0.2859, 0.3938, 0.5916], ["Cl", "2i", 0.3017, 0.0818, 0.4096], ["Cl", "2i", 0.4685, 0.3217, 0.1044]], "relaxed_in": "r²SCAN", "starting_structure": "a calculated one from the Materials Project"}, "values": {"is_altermagnet": false, "largest_spin_moment_within_a_sphere_μB": 6.85}, "ground_state": {"method": "r²SCAN", "program": "dft", "energy_above_hull_meV_per_atom": 0, "magnetic_order": "antiferromagnetic", "kind_of_order_is_decided_in_this_method": false}, "notes_on_the_results": {"notes": ["In the calculated order, spins are opposed in all of the Gd1–Gd1 pairs at 3.45 Å and in all of the Gd1–Gd2 pairs at 3.64 Å. An element's sites are numbered as they come in the structure. The real crystal's pattern can be another.", "It isn't an altermagnet, since an inversion takes one spin's atoms to the other's, which makes the two spins' bands the same at every k-point. None of the orders that were searched is one.", "The remaining notes are on the crystal's structure and ground state.", "The magnetic order is undecided, since the lowest states are too close to rank with confidence."]}}